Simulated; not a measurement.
{"formula": "GaAl7N8", "space_group": "Cm", "property": "barrier to an ion's migration", "of": {"ion": "N", "charge": -3, "mechanism": "vacancy", "path": "the easiest"}, "method": {"name": "r²SCAN in a supercell, on paths from nudged elastic bands in the learned potential PET-MAD", "program": "The DFT code, with UPET 0.3.1 and ASE 3.30 for the paths"}, "notes": ["The barrier is the least energy, above the lowest form of one isolated vacancy, at which the hops that were found join into an endless path. The energy to make the vacancy, its binding to other defects, and zero-point motion are left out.", "The supercell has 64 atoms and repeats every 9.6 Å, with the crystal's lattice held. The vacancy is made by removing N³⁻, against a uniform background charge, so no polaron goes with it. A real vacancy may take a lower charge than that.", "The potential's own values come from structures that the learned potential PET-MAD relaxed and DFT didn't. The potential was trained on r²SCAN, and has no notion of charge.", "An element's sites are numbered in the order in which the structure lists them.", "Fixed settings of the search for hops, unless a run says otherwise: BFGS relaxes the defect's forms to 0.015 eV/Å or for 150 steps, whichever comes first. A band starts with 5 to 9 images between its ends, and has springs of 1 eV/Å² and the improved tangent. FIRE moves it to 0.3 eV/Å or for 25 steps, and then, with its top image climbing and looser limits for the others, to 0.04 eV/Å or for 80 steps. A band that passes a resting place is split there. A top image that hasn't settled is then moved on its own, by BFGS. A hop is given up if its ends relax to other places, if over 0.12 eV/Å is left on its top image, or if an atom jumps over 2.2 Å between images. In a larger cell BFGS relaxes each form and saddle to 0.01 eV/Å or for 110 steps, with a saddle kept from moving along its band. Any band still running 120 minutes into the search is stopped, and so is any relaxation at 180 minutes.", "Fixed settings of DFT's correction of a hop: it takes up to 10 quasi-Newton steps, which start from the potential's force constants and move no atom over 0.2 Å. They end once the next is predicted to change the energy by under 0.02 eV, or 0.06 after the last that is allowed, and that change is added. A saddle whose first forces reach 0.15 eV/Å (rms) is also tested by a step off it, if any step is left.", "The remaining notes are on the crystal's structure and ground state.", "The gap in r²SCAN is typically 20 to 30% too narrow, by our tests."], "caution": "Some of these results are doubtful; see the notes after them.", "structure": {"cell": {"a": 10.018, "b": 6.231, "c": 7.364, "beta": 132.88}, "sites": [["Ga", "2a", 0, 0, 0], ["Al", "2a", 0.0854, 0, 0.6667], ["Al", "2a", 0.5012, 0, 0.0005], ["Al", "2a", 0.5827, 0, 0.666], ["Al", "4b", 0.2511, 0.2502, 0.5007], ["Al", "4b", 0.3348, 0.2494, 0.1681], ["N", "2a", 0.3109, 0, 0.0007], ["N", "2a", 0.3929, 0, 0.6667], ["N", "2a", 0.8053, 0, 1], ["N", "2a", 0.8928, 0, 0.6602], ["N", "4b", 0.0613, 0.2506, 0.5007], ["N", "4b", 0.1471, 0.2547, 0.1709]], "relaxed_in": "r²SCAN", "starting_structure": "an ordered model of a disordered alloy, made by putting other elements into a structure from the Materials Project or the Crystallography Open Database and relaxing it with the learned potential PET-OMat"}, "values": {"barrier_eV": 3.0, "path_crosses_the_crystal": "along b", "hops_calculated_in_DFT": [{"between": "N4 and N6", "length_Å": 3.05, "direction": "along ⟨112⟩", "saddle_above_the_lowest_form_eV": 2.9}, {"between": "N6 and N6", "length_Å": 3.06, "direction": "along b", "saddle_above_the_lowest_form_eV": 2.98}, {"between": "N6 and N6", "length_Å": 3.17, "direction": "along b", "saddle_above_the_lowest_form_eV": 3.0}, {"between": "N4 and N6", "length_Å": 3.18, "direction": "along ⟨112⟩", "saddle_above_the_lowest_form_eV": 3.07}, {"between": "N6 and N3", "length_Å": 3.02, "saddle_above_the_lowest_form_eV": 3.23}, {"between": "N3 and N5", "length_Å": 3.11, "direction": "along ⟨112⟩", "saddle_above_the_lowest_form_eV": 3.29}, {"between": "N6 and N2", "length_Å": 3.11, "direction": "along ⟨112⟩", "saddle_above_the_lowest_form_eV": 3.35}, {"between": "N3 and N5", "length_Å": 3.12, "direction": "along ⟨112⟩", "saddle_above_the_lowest_form_eV": 3.35}, {"between": "N3 and N1", "length_Å": 3.12, "direction": "along b", "saddle_above_the_lowest_form_eV": 3.38}, {"between": "N4 and N5", "length_Å": 3.08, "saddle_above_the_lowest_form_eV": 3.38}, {"between": "N6 and N5", "length_Å": 3.08, "saddle_above_the_lowest_form_eV": 3.4}, {"between": "N6 and N1", "length_Å": 3.08, "saddle_above_the_lowest_form_eV": 3.42}, {"between": "N4 and N2", "length_Å": 3.12, "direction": "along b", "saddle_above_the_lowest_form_eV": 3.45}, {"between": "N6 and N5", "length_Å": 3.07, "saddle_above_the_lowest_form_eV": 3.46}, {"between": "N6 and N3", "length_Å": 3.16, "saddle_above_the_lowest_form_eV": 3.47}, {"between": "N4 and N3", "length_Å": 3.16, "direction": "in the ac plane", "saddle_above_the_lowest_form_eV": 3.47}, {"between": "N4 and N5", "length_Å": 3.06, "saddle_above_the_lowest_form_eV": 3.51}, {"between": "N6 and N2", "length_Å": 3.12, "direction": "along ⟨112⟩", "saddle_above_the_lowest_form_eV": 3.52}, {"between": "N5 and N5", "length_Å": 3.11, "direction": "along b", "saddle_above_the_lowest_form_eV": 3.57}, {"between": "N3 and N2", "length_Å": 3.05, "direction": "in the ac plane", "saddle_above_the_lowest_form_eV": 3.58}, {"between": "N5 and N5", "length_Å": 3.12, "direction": "along b", "saddle_above_the_lowest_form_eV": 3.61}, {"between": "N5 and N1", "length_Å": 3.12, "direction": "along ⟨112⟩", "saddle_above_the_lowest_form_eV": 3.62}, {"between": "N5 and N1", "length_Å": 3.11, "direction": "along ⟨112⟩", "saddle_above_the_lowest_form_eV": 3.65}, {"between": "N5 and N2", "length_Å": 3.07, "saddle_above_the_lowest_form_eV": 3.77}, {"between": "N1 and N2", "length_Å": 3.08, "direction": "in the ac plane", "saddle_above_the_lowest_form_eV": 3.77}, {"between": "N4 and N1", "length_Å": 3.09, "direction": "in the ac plane", "saddle_above_the_lowest_form_eV": 3.78}, {"between": "N6 and N1", "length_Å": 3.1, "saddle_above_the_lowest_form_eV": 3.8}, {"between": "N5 and N2", "length_Å": 3.09, "saddle_above_the_lowest_form_eV": 3.83}], "energy_above_the_lowest_form_eV": {"N4": 0.0, "N6": 0.03, "N3": 0.2, "N5": 0.45, "N1": 0.46, "N2": 0.53}, "neighbours_of_the_moving_ion": {"at_the_limiting_saddle": "1 Ga at 1.83 Å and 4 Al at 2.15 to 2.36 Å", "nearest_other_atom_there": "N at 2.54 Å", "nearest_Ga_there_had_they_not_moved": "1.62 Å", "nearest_Ga_when_it_is_on_its_lattice_site": "1 at 1.94 Å"}, "by_the_learned_potential_alone": {"barrier_without_size_correction_eV": 5.33, "energies_along_the_limiting_hop_without_size_correction_eV": [0.0, 0.61, 2.11, 3.37, 4.56, 5.33, 3.6, 1.3, 0.02], "limiting_hop_bows_by_Å": 0.5}}, "ground_state": {"method": "r²SCAN", "program": "dft", "energy_above_hull_meV_per_atom": 3, "magnetic_order": "none"}, "notes_on_the_results": {"notes": ["As the potential relaxes it in this supercell, without DFT, the vacancy is lowest at N6. It is 0.02 eV higher at N4, 0.07 eV higher at N3, 0.66 eV higher at N5 and 0.67 eV higher at N2.", "The barrier isn't corrected for the strain between the defect and its periodic copies, which is often worth 0.1 eV. The potential's correction, from a cell of 320 atoms (14.7 Å), wasn't applied, since the potential is too far from r²SCAN here. By a sum over point charges, the charge's interaction with its copies makes the barrier too high by about 1.6 eV divided by the static permittivity, which wasn't calculated.", "On the potential's vacancy and saddle, r²SCAN found forces of 0.80 eV/Å (rms). Relaxing them in r²SCAN moved atoms by up to 0.52 Å. That took 4 steps for the vacancy and 5 steps for the saddle.", "By the potential alone, on structures that it relaxed and with its size corrections, joining hops into one network in the (2 0 −1) plane takes 0.09 eV more than its own easiest path.", "Joining hops into one network in all three directions takes 3.38 eV, by a calculation that rests partly on structures which only the potential relaxed.", "The saddle that limits the potential's easiest path in the larger cell lies there at 4.08 eV, against 5.33 eV in the supercell. The potential's own barrier is rough, as any over 3 eV is, since a potential learns few cells that are so squeezed.", "In the supercell the potential has 5.33 eV for the saddle that limits its own easiest path, and on the same structures, with no atom moved, a second potential, PET-OMat, has 4.65 eV.", "The search follows a limited number of forms and hops, and can miss a lower path. Of 42 candidate hops, 28 were followed to a saddle."]}, "run_times": {"this_property": ["The learned potential PET-MAD, relaxations and nudged elastic bands for a vacancy's hops (63 atoms, at least 28 paths, minima and saddles relaxed again with 319 atoms): 28 min on 16 vCPUs (AMD EPYC).", "The learned potential PET-MAD, finite-difference Hessian to precondition DFT's steps, 34 runs (63 atoms): 34 to 73 s each on 4 vCPUs, summing to 29 min.", "r²SCAN single point, 255 runs (63 atoms, 1 k-point, charged cell): 6 to 22 s each on 4 vCPUs, summing to 51 min.", "Together these used 13 vCPU-hours."]}}